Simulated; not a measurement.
{"conductor": "CoSi2 (fluorite)", "boundary": "Σ5 (310)[001] symmetric tilt boundary", "disorientation_deg": 36.9, "guest": "Ti in place of Co", "series": ["The resistance that guests add to the Σ5 (310)[001] symmetric tilt boundary of CoSi2 (fluorite)", "The resistance that Ti adds to conductors' grain boundaries"], "method": "Landauer transmission at zero bias between two semi-infinite perfect crystals, from plane-wave PAW DFT in our DFT code, in r²SCAN, PBEsol and LAK (the meta-GGA of Lebeda, Aschebrock and Kümmel), all on one structure. The junction's potential comes from a slab of 351 atoms, with about 15 Å or more of each crystal, k-points that span 38 Å or more, a Gaussian smearing of 0.1 eV and no search for lower electronic states. Each crystal's potential comes from a bulk run of its own. The plane waves fade out smoothly around 510 eV in r²SCAN, 390 eV in PBEsol and 570 eV in LAK. The conductance per area, G, is averaged over the electrons' energies at 300 K, with the atoms at rest, and is summed over 310 inequivalent k-points in r²SCAN, which the program refined. With G₁ and G₂ the perfect crystals' ballistic conductances, the specific resistance is 1/G − (1/G₁ + 1/G₂)/2, a formula that takes the arriving electrons' directions to be randomised. 1 fΩ m² is 10⁻¹⁵ Ω m². Those sizes and methods are of the cell with 1.12 guests per nm². The clean boundary has the same cutoffs, in its own repeat.", "structure_found_by": "The clean boundary is flat, ordered and at 0 K. 6,984 trials on interatomic potentials, ranked by the learned potential PET-MAD, proposed its forms, at the crystal's own composition. r²SCAN relaxed the best in a periodic bicrystal, whose boundaries are about 12 Å apart, and this is the lowest that ended soundly, or the simplest that ties with it. It was then set between two perfect crystals at r²SCAN's lattice, which were held at the offset of that bicrystal's grains, and r²SCAN relaxed the 19 Å between them again, in a slab with about 7 Å or more of each. At 1.12 guests per nm², a learned potential proposed the guest's sites, r²SCAN relaxed 8 of them, and the lowest sound one was taken. Every cell was relaxed as a bicrystal with guests at one of its two boundaries, whose grains could part and slide, and then between perfect crystals as the clean one was. The guests are an ordered array, and not a random one. The dilute guest had no moment over 0.1 μB, so no cell has spin.", "tests": "On 15 ordered grain boundaries in 11 conductors, 25 Å of each crystal in the slab changed the resistance by at most 0.5%. Relaxing a region about 10 Å thicker around each of those boundaries changed its resistance by at most 2%. As a second code, SIESTA with TBtrans repeated 200 of our smaller ordered boundaries in PBEsol, on the same structures and by the same formula. Of those, 95 had a guest, and 183 were drawn at random. It gave no result on 2 more. Our DFT code's whole resistance differed from SIESTA's by a median 1.3%, and by at most 20%. In seven null tests, in which the guest was the host's own atom in a shaken supercell, the resistance came within 1.5% of the clean boundary's, and our margin for a real change is twice that. Without the refined run, what the guests add in the main method moved by a median 0.2% of the clean boundary's resistance, and by at most 3%, in 51 cells of 19 cases. A null test at copper's coherent twin was then 3.6% off, so without that run the margin is 7% at a boundary that reflects under a tenth.", "lab_check": "We found no usable measurement of what a known amount of an impurity adds to a boundary's resistance. On elemental metals' clean boundaries this method missed its lab check, as in earlier studies, since real polycrystals resisted up to several times as much.", "doubts": ["Some of these results are doubtful; see the notes after them."], "the_dilute_site": {"about": "In r²SCAN, PBEsol and RPBE, on r²SCAN's structures, scaled to each method's lattice, at a fixed length and at 0 K. A negative energy favours the boundary over the guest's lowest such site in the bulk. That form was also relaxed in a larger cell, of 324 sites, and these energies count from there. In 20 tests, twice the area moved such an energy by about 0.04 eV on average (3 to 6% of the mean size), and by 0.2 eV at most. The lab check above isn't of these energies.", "sort": "in place of Co", "distance_from_the_boundary's_plane_A": 1.51, "segregation_energy_eV": {"r²SCAN": -1.92, "PBEsol": -1.86, "RPBE": -1.77}}, "by_coverage": [{"guests_per_nm2": 1.12, "guests'_spacing_along_their_rows_and_between_those_A": [8.4, 10.6], "doubts": ["Some of these results are doubtful; see the notes after them."], "results": {"r²SCAN": {"specific_resistance_fOhm_m2": 2.53, "conductance_per_fOhm_m2": 0.2639, "perfect_crystal's_ballistic_conductance_per_fOhm_m2": 0.795, "percent_of_channels_reflected": 66.8, "program's_estimate_of_the_k_sum's_error_in_the_conductance_percent": 0.7}, "PBEsol": {"specific_resistance_fOhm_m2": 2.4, "conductance_per_fOhm_m2": 0.275, "perfect_crystal's_ballistic_conductance_per_fOhm_m2": 0.809, "percent_of_channels_reflected": 66.0, "program's_estimate_of_the_k_sum's_error_in_the_conductance_percent": 0.7}, "LAK": {"specific_resistance_fOhm_m2": 2.65, "conductance_per_fOhm_m2": 0.2552, "perfect_crystal's_ballistic_conductance_per_fOhm_m2": 0.787, "percent_of_channels_reflected": 67.6, "program's_estimate_of_the_k_sum's_error_in_the_conductance_percent": 0.8}}, "clean_boundary's_specific_resistance_fOhm_m2": {"r²SCAN": 2.35, "PBEsol": 2.23, "LAK": 2.47}, "added_resistance_fOhm_m2": {"r²SCAN": 0.18, "PBEsol": 0.17, "LAK": 0.18}, "added_as_percent_of_the_clean": {"r²SCAN": 8, "PBEsol": 8, "LAK": 7}, "agreement": "All 3 methods with a value have it raise the resistance, by 7% to 8%.", "in_r²SCAN": {"guest's_neighbours_within_1.25_times_its_shortest_bonds_A": {"Si": [2.51, 2.52, 2.53, 2.56, 2.6, 2.63, 2.66, 2.74, 2.78], "Co": [2.66, 2.75, 2.9, 2.92, 3.1]}, "widening_over_the_clean_boundary_A": 0.01, "grains'_slide_from_the_start_A": 0.03, "largest_change_in_a_distance_under_3.5_A_from_the_start_A": 0.02, "guest's_Bader_charge_e": 1.32}, "notes_on_the_results": {"doubts": ["In r²SCAN and PBEsol and LAK this cell or the clean one lacks the second, refined self-consistent run, so their difference is less sure."]}}], "the_boundary": {"about": "In r²SCAN, for the clean boundary in the periodic bicrystal. A bond joins unlike atoms within 2.88 Å. An atom is disturbed if its neighbours lie, as a root mean square, over a tenth of the shortest bond from their places in either grain.", "lattice_constants_A": [5.316, 5.316, 5.316], "energy_J_m2": 1.29, "excess_volume_A3_per_A2": 0.22, "repeat's_area_A2": 89.4, "the_boundary's_plane_is": "no mirror or glide plane", "disturbed_atoms_per_nm2": 56.0, "net_bonds_missing_per_nm2": 7.8, "shortest_distances_A": {"bicrystal": {"Co–Co": 2.49, "Co–Si": 2.18, "Si–Si": 2.38}, "bulk": {"Co–Co": 3.76, "Co–Si": 2.3, "Si–Si": 2.66}}}, "structure_at_1.12_guests_per_nm2": {"guest's_place_among_the_atoms_between_counted_from_0": 74, "repeat_in_the_plane_A": [[10.6311, 0.0, 0.0], [0.0, 8.4046, 0.0]], "lower_crystal": {"fills_the_heights_below_A": 3.241, "vectors_A": [[-5.3155, 0.0, 0.0], [0.0, -8.4046, 0.0], [2.6578, -2.5214, 0.8405]], "atoms_A": [["Co", 10.623, 0.144, 6.182], ["Si", 11.952, -0.697, 7.863], ["Si", 14.609, -2.378, 11.225]]}, "atoms_between_A": [["Si", 1.323, 3.502, 3.664], ["Si", 6.642, 3.501, 3.669], ["Si", 9.292, 3.501, 3.665], ["Si", 3.975, 3.502, 3.665], ["Co", 2.647, 7.709, 3.66], ["Co", 7.965, 7.712, 3.654], ["Si", 3.978, 0.984, 4.502], ["Si", 9.295, 0.983, 4.503], ["Si", 1.316, 0.982, 4.505], ["Si", 6.637, 0.985, 4.507], ["Co", 5.308, 5.187, 4.497], ["Co", -0.01, 5.181, 4.498], ["Si", 6.634, 6.874, 5.332], ["Si", 1.31, 6.871, 5.341], ["Si", 3.98, 6.869, 5.336], ["Si", 9.304, 6.875, 5.328], ["Co", 7.973, 2.658, 5.358], ["Co", 2.644, 2.66, 5.352], ["Si", 9.299, 4.35, 6.188], ["Si", 3.966, 4.353, 6.162], ["Si", 6.659, 4.362, 6.159], ["Si", 1.324, 4.353, 6.174], ["Co", -0.017, 0.146, 6.194], ["Co", 5.308, 0.146, 6.194], ["Co", 2.64, 6.044, 7.021], ["Co", 7.982, 6.065, 7.007], ["Si", 1.314, 1.822, 7.039], ["Si", 3.953, 1.804, 7.037], ["Si", 9.293, 1.829, 7.061], ["Si", 6.663, 1.81, 7.062], ["Co", 5.317, 3.508, 7.812], ["Si", 3.978, 7.709, 7.861], ["Co", 0.015, 3.526, 7.876], ["Si", 6.632, 7.712, 7.873], ["Si", 1.281, 7.696, 7.89], ["Si", 9.32, 7.721, 7.909], ["Si", 6.628, 5.198, 8.623], ["Si", 3.987, 5.177, 8.648], ["Si", 9.313, 5.217, 8.673], ["Si", 1.343, 5.193, 8.713], ["Co", 2.591, 0.948, 8.746], ["Co", 7.987, 0.964, 8.781], ["Si", 3.968, 2.665, 9.426], ["Si", 9.302, 2.687, 9.546], ["Si", 6.619, 2.701, 9.56], ["Si", 1.315, 2.687, 9.575], ["Co", 5.303, 6.842, 9.591], ["Co", 0.002, 6.904, 9.658], ["Co", 7.973, 4.395, 10.276], ["Si", 3.95, 0.104, 10.337], ["Si", 6.623, 0.099, 10.374], ["Co", 2.738, 4.338, 10.385], ["Si", 1.289, 0.227, 10.556], ["Si", 9.287, 0.234, 10.566], ["Co", 5.201, 1.814, 11.129], ["Si", 9.196, 6.093, 11.139], ["Si", 1.386, 6.024, 11.147], ["Si", 3.936, 6.077, 11.157], ["Si", 6.636, 5.928, 11.172], ["Co", 10.572, 2.061, 11.379], ["Si", 8.805, 3.377, 12.106], ["Si", 1.836, 3.135, 12.119], ["Si", 4.276, 3.75, 12.177], ["Co", 6.564, 3.605, 12.257], ["Si", 3.375, 1.263, 12.387], ["Si", 6.992, 1.35, 12.42], ["Co", 2.632, 7.544, 12.452], ["Co", 7.883, 7.636, 12.448], ["Si", 10.605, 1.307, 13.398], ["Si", 9.137, 5.89, 13.517], ["Si", 1.467, 5.833, 13.521], ["Si", 6.631, 5.665, 13.556], ["Si", 3.948, 5.852, 13.571], ["Co", 5.169, 1.831, 13.618], ["Ti", 0.013, 3.809, 13.934], ["Co", 2.747, 3.962, 14.212], ["Co", 8.023, 4.041, 14.326], ["Si", 6.558, 8.326, 14.381], ["Si", 4.003, 8.333, 14.387], ["Si", 1.429, 8.143, 14.426], ["Si", 9.164, 8.15, 14.427], ["Co", 5.308, 6.574, 15.141], ["Co", 0.007, 6.449, 15.143], ["Si", 1.476, 2.276, 15.274], ["Si", 6.627, 2.409, 15.273], ["Si", 9.15, 2.294, 15.289], ["Si", 3.971, 2.364, 15.403], ["Si", 4.003, 4.868, 16.054], ["Si", 1.4, 4.845, 16.059], ["Si", 6.643, 4.879, 16.064], ["Co", 7.928, 0.625, 16.083], ["Si", 9.255, 4.865, 16.098], ["Co", 2.662, 0.607, 16.121], ["Co", 0.016, 3.16, 16.782], ["Si", 9.311, 7.361, 16.903], ["Si", 1.293, 7.347, 16.916], ["Si", 6.609, 7.358, 16.927], ["Si", 4.013, 7.358, 16.93], ["Co", 5.321, 3.215, 16.971], ["Co", 2.651, 5.68, 17.723], ["Si", 9.296, 1.492, 17.755], ["Co", 7.97, 5.695, 17.747], ["Si", 1.317, 1.487, 17.775], ["Si", 6.631, 1.494, 17.774], ["Si", 3.994, 1.486, 17.801], ["Si", 9.322, 3.992, 18.56], ["Si", 1.307, 3.994, 18.568], ["Co", -0.015, 8.214, 18.58], ["Si", 6.659, 4.027, 18.63], ["Si", 3.975, 4.023, 18.628], ["Co", 5.312, 8.205, 18.617], ["Si", 3.973, 6.522, 19.438], ["Si", 9.299, 6.525, 19.438], ["Si", 6.646, 6.527, 19.449], ["Si", 1.324, 6.523, 19.426], ["Co", 2.639, 2.335, 19.445], ["Co", 7.987, 2.333, 19.438], ["Si", 1.321, 0.637, 20.282], ["Si", 6.65, 0.647, 20.287], ["Si", 3.974, 0.644, 20.293], ["Si", 9.298, 0.638, 20.285], ["Co", -0.004, 4.835, 20.256], ["Co", 5.311, 4.853, 20.292], ["Si", 9.303, 3.164, 21.128], ["Si", 3.982, 3.165, 21.128], ["Si", 1.319, 3.164, 21.131], ["Si", 6.643, 3.165, 21.125], ["Co", 7.976, 7.363, 21.125], ["Co", 2.646, 7.361, 21.118], ["Si", 6.643, 5.687, 21.967], ["Si", 1.316, 5.679, 21.952], ["Si", 9.305, 5.679, 21.954], ["Si", 3.979, 5.688, 21.966], ["Co", 5.312, 1.484, 21.966], ["Co", -0.005, 1.481, 21.965]], "upper_crystal": {"fills_the_heights_above_A": 22.384, "vectors_A": [[5.3155, 0.0, 0.0], [0.0, 8.4046, 0.0], [-2.6578, 2.5214, 0.8405]], "atoms_A": [["Co", 10.626, 1.483, 13.56], ["Si", 9.298, 2.323, 15.241], ["Si", 6.64, 4.004, 18.602]]}}, "notes_on_the_results": {"doubts": ["Few or none of the search's random starts led straight to this form, so a lower one may well exist.", "The dilute search set a lower form aside, since the host changed in it or the guest left."]}, "run_times": ["r²SCAN relaxation between two leads, in our DFT code (231 atoms): 19 s on one H200.", "r²SCAN relaxation of a bicrystal and its third vector, in our DFT code, 2 runs (174 atoms): 60 to 99 s each on 32 vCPUs (AMD EPYC).", "r²SCAN relaxation between two leads, in our DFT code (231 atoms): 865 s on 32 vCPUs (Intel Xeon).", "r²SCAN transmission in our DFT code, 2 runs (351 atoms): 367 to 470 s each on one H100.", "PBEsol transmission in our DFT code, 2 runs (351 atoms): 323 to 355 s each on one H100.", "LAK transmission in our DFT code, 2 runs (351 atoms): 422 to 471 s each on one H100."]}